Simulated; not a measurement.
{"formula": "RbKMg2H6", "space_group": "P4/mmm", "property": "band gap", "method": {"name": "HSE06, without phonons or spin–orbit coupling, but for the values that name the coupling", "program": "dft", "known_error": "In our tests on 150 semiconductors to which it gave 1 to 4 eV, HSE06 missed the measured gap by 0.3 eV on average, and was up to about 1 eV too narrow in ionic ones."}, "structure": {"cell": {"a": 4.046, "c": 8.093}, "sites": [["Rb", "1a", 0, 0, 0], ["K", "1b", 0, 0, 0.5], ["Mg", "2h", 0.5, 0.5, 0.2551], ["H", "1c", 0.5, 0.5, 0], ["H", "1d", 0.5, 0.5, 0.5], ["H", "4i", 0, 0.5, 0.2564]], "relaxed_in": "r²SCAN", "starting_structure": "a calculated one, made by putting other elements into a structure from the Materials Project or the Crystallography Open Database and relaxing it with the learned potential PET-OMat"}, "values": {"band_gap_eV": 3.39, "gap_type": "indirect", "valence_top_at": "Γ", "conduction_bottom_at": "M", "least_direct_gap_eV": 4.82, "least_direct_gap_at": "X", "band_gap_with_spin_orbit_eV": 3.39}, "ground_state": {"method": "r²SCAN", "program": "dft", "energy_above_hull_meV_per_atom": 5, "band_gap_eV": 3.03, "magnetic_order": "none"}, "notes_on_the_results": {"notes": ["Spin–orbit coupling doesn't change the gap in r²SCAN on this structure, and so is taken not to change HSE06's."]}, "run_times": {"this_property": ["HSE06 single point with band energies (10 atoms, 75 k-points, bands at 3 k-points): 4 s on 16 vCPUs (AMD EPYC).", "r²SCAN+SOC single point with band energies (10 atoms, 64 k-points, with a search for the band edges over many further k-points): 6 s on 16 vCPUs (Intel Xeon).", "Together these used 2.7 vCPU-minutes.", "Of these, the runs added for a study of the band edges with spin–orbit coupling (methods run: r²SCAN+SOC) used 96 vCPU-seconds.", "A calculation may also rest on runs that weren't added for it."]}}